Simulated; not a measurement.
{"material": "amorphous SiO₂/largely crystalline HfO₂ with an oxide layer of 75% Sn and 25% Tm", "family": "dipole layers between amorphous silica and largely crystalline hafnia", "design": {"dopant": "Sn", "codopant": "Tm", "share": 25}, "added_cations_1e14_per_cm2": {"Sn": 5.44, "Tm": 1.81}, "method": "Learned potentials made this structure. NEP89 quenched the two films, and PET-MAD relaxed them, and then, with every mass set to 25 u, melted the middle of the stack at 5000 K, held it at 3200 K for 4.5 ps, cooled it to 1400 K in 9 ps and then to 100 K, and relaxed it. r²SCAN in our DFT code at 500 eV (PAW, Γ point, dipole correction) then relaxed it for up to 12 steps, towards 0.12 eV/Å. Atoms tagged 0 stayed where the potentials put them, and those tagged 2 moved as one body. The undoped stacks' and crystalline oxides' values were calculated beforehand in our DFT code, with the same PAW files. A threshold shift is the vacuum step of a blank, which is the same stack with a layer of HfO₂, less this stack's. The learned potential is poor for open 4f shells, so it melted Lu in place of Tm, and only the DFT relaxation tells the two apart. There Tm is trivalent, with its 4f electrons held in the core, so their levels are left out of the gap.", "check_against_measurements": "This method missed its check: for six elements, differences between mean shifts were 0.32 V off, where 0.25 was allowed and predicting no change gives 0.44. That supports a large change's direction, and not its size. The other quantities are unchecked. No measured shift was compared for Sn. No measured shift was compared for Tm.", "limits": "There is no silicon channel, gate metal or fixed charge, and the layer was put at the interface by hand. The potentials have no explicit long-range electrostatics. PET-MAD's energies favour large dipoles more than r²SCAN's do, so it probably exaggerates differences between layers. The slab's free faces can set its gap. The melt's height is fixed by an assumed volume for each oxide, which the added thickness mostly repeats.", "note": "This is one small glass. Its step scatters from glass to glass by 0.6 to 1.2 V, depending on the layer, so only the mean of many is a prediction. A state's shares are as our DFT code divides it among the atoms, and another division would give other shares.", "caution": "Some of these results are doubtful; see the notes after them.", "zero_of_the_shifts": "The blank only adds HfO₂ to HfO₂, which should shift nothing, yet its vacuum step lies 0.26 ± 0.05 V from that of the stack with no layer, for an unknown cause. So the zero of these shifts is unsure by about that much, and those from the blank were mostly more negative than the measured ones. This layer's mean shift is negative from the blank and positive from the stack with no layer, so the calculation doesn't show which way it moves a threshold.", "threshold_shift_of_all_cells_V": {"mean": -0.07, "standard_error": 0.075, "cells": 117, "mean_from_the_stack_with_no_layer": 0.19}, "left_out_of_the_mean_because": "the gap was under 0.2 eV", "r2SCAN": {"vacuum_step_hafnia_less_silica_eV": -0.839, "slab_gap_eV": 0.012, "highest_filled_state_shares": {"O": 0.56, "Si": 0.02, "Hf": 0.01, "Sn": 0.4, "Tm": 0.0}, "lowest_empty_state_shares": {"O": 0.94, "Si": 0.0, "Hf": 0.04, "Sn": 0.02, "Tm": 0.0}, "threshold_shift_V": -0.784, "largest_force_left_eV_per_angstrom": 0.083, "dopants": {"Sn": {"effective_coordination_number": 4.57, "oxygen_bond_angstrom": 2.041, "share_of_its_oxygens_on_Si": 0.41, "share_of_its_oxygens_on_Hf": 0.5}, "Tm": {"effective_coordination_number": 5.32, "oxygen_bond_angstrom": 2.217, "share_of_its_oxygens_on_Si": 0.44, "share_of_its_oxygens_on_Hf": 0.56}}, "Si_O_Si_bridges": 40, "oxygens_on_one_Si": 16, "O_O_bonds": 0}, "structure_from_the_learned_potentials": {"cell_angstrom": [10.5, 10.5, 29.0], "elements": "O Si O Si O O O Si Si Si Si O O O O O O O Si O O O O O O O O Si Si O O O Si Si Si Si O O O O O Si O Si Si O O Si O O O Si Si Si O O Si O O O O O O O O O O Si Si O O Si O O O O Hf O Hf O Hf O O O O O O O Hf O O O O Hf O Hf Hf Hf Hf Hf O O O O O O O O Hf Hf O O O O O O O O Hf Hf O O Hf O Hf O O Hf O Hf O Hf O O Hf O Hf O Hf Hf O Hf O O O O Sn Sn O O O Sn O O O O Tm Sn O O O O Tm O O Sn Sn", "tags": "11100011011101111000110011011101001011001111000111100000000100000100000112211211111112122112122122112222121111211122211212222222211211212212112211111111111111111111111", "positions_angstrom": [[8.424, 5.349, 13.151], [4.88, 7.55, 16.447], [0.185, 4.544, 11.677], [8.991, 2.382, 6.265], [5.299, 9.043, 7.164], [9.316, 6.219, 5.179], [1.98, 0.799, 13.054], [8.836, 1.523, 11.588], [4.609, 7.704, 7.747], [4.264, 2.452, 11.703], [9.46, 4.204, 12.715], [1.973, 0.077, 10.42], [9.418, 9.768, 7.527], [10.4, 1.169, 11.546], [7.111, 5.323, 9.728], [1.003, 6.846, 10.856], [4.475, 4.995, 9.422], [3.86, 3.095, 8.053], [1.38, 1.75, 6.624], [6.755, 5.609, 5.172], [5.106, 1.16, 12.106], [4.689, 7.757, 9.351], [10.026, 8.776, 5.178], [5.055, 3.831, 5.913], [1.945, 4.443, 15.437], [8.244, 1.283, 10.096], [8.08, 2.36, 7.619], [5.867, 4.296, 9.923], [0.608, 5.346, 10.36], [9.004, 7.605, 11.621], [10.437, 7.407, 7.377], [8.575, 3.076, 11.93], [5.292, 5.45, 5.845], [2.692, 6.386, 6.196], [2.743, 1.017, 9.369], [8.342, 5.941, 8.805], [5.352, 3.784, 11.452], [9.774, 5.492, 9.429], [0.071, 2.704, 6.538], [8.96, 0.892, 5.561], [1.877, 4.585, 9.637], [1.158, 0.18, 11.846], [1.108, 8.361, 15.378], [10.462, 8.077, 11.169], [9.948, 10.167, 6.029], [8.339, 5.241, 7.364], [8.464, 3.611, 5.346], [7.318, 1.694, 8.866], [8.146, 0.604, 12.706], [0.671, 9.148, 12.148], [3.444, 2.165, 15.817], [4.161, 2.634, 6.531], [5.199, 0.071, 7.679], [8.218, 5.172, 5.745], [0.951, 0.298, 6.026], [2.693, 2.35, 5.859], [10.4, 7.28, 5.746], [2.547, 5.174, 7.289], [3.906, 0.121, 8.658], [10.314, 8.818, 9.723], [8.208, 7.57, 8.646], [5.4, 6.366, 7.212], [3.919, 6.022, 5.162], [6.625, 0.3, 8.387], [1.715, 1.569, 8.188], [3.403, 2.172, 10.355], [4.995, 1.237, 6.553], [9.597, 8.398, 8.377], [3.162, 4.442, 8.617], [3.12, 7.67, 7.09], [1.366, 6.71, 5.345], [9.845, 0.978, 16.786], [0.074, 4.756, 18.134], [1.889, 9.689, 23.834], [1.89, 6.191, 23.838], [5.225, 4.11, 17.919], [3.985, 4.281, 19.694], [1.887, 2.688, 23.834], [9.34, 4.447, 19.696], [8.262, 7.62, 17.677], [4.195, 0.866, 19.664], [5.525, 2.697, 20.148], [2.938, 6.11, 20.145], [5.512, 6.17, 20.012], [6.31, 8.833, 12.503], [4.294, 4.441, 21.824], [2.885, 9.742, 20.126], [9.543, 4.446, 21.823], [3.039, 7.939, 23.41], [5.375, 9.643, 20.211], [0.254, 9.673, 20.21], [9.547, 7.938, 21.825], [3.552, 6.571, 16.114], [3.036, 0.939, 23.407], [6.814, 0.941, 22.021], [1.875, 6.632, 14.967], [0.453, 9.689, 22.305], [5.704, 6.19, 22.309], [4.143, 7.946, 19.774], [9.204, 8.085, 19.592], [9.54, 0.945, 21.822], [1.569, 4.441, 22.02], [9.58, 9.693, 23.773], [9.578, 2.693, 23.774], [0.202, 6.196, 20.231], [9.582, 6.19, 23.78], [5.56, 1.215, 17.956], [3.066, 2.527, 19.73], [9.619, 8.101, 16.058], [6.823, 6.284, 18.212], [6.818, 4.442, 22.018], [0.198, 8.017, 18.147], [0.086, 2.748, 20.228], [8.308, 9.843, 19.587], [4.29, 0.94, 21.824], [7.141, 6.19, 23.837], [4.331, 9.692, 23.782], [4.654, 9.009, 15.759], [3.8, 4.127, 16.353], [8.285, 0.941, 23.406], [3.218, 0.163, 17.822], [4.331, 6.188, 23.778], [8.29, 7.94, 23.408], [1.574, 7.94, 22.018], [3.036, 4.438, 23.408], [7.137, 2.692, 23.835], [6.821, 7.939, 22.02], [5.7, 2.692, 22.308], [7.14, 9.689, 23.835], [1.518, 6.203, 18.721], [5.003, 4.415, 14.816], [5.702, 9.689, 22.309], [5.218, 7.78, 18.053], [0.264, 0.627, 18.121], [0.451, 2.691, 22.305], [8.618, 1.741, 17.586], [8.288, 4.441, 23.408], [1.565, 0.94, 22.018], [1.596, 9.603, 18.624], [0.453, 6.192, 22.308], [6.151, 6.584, 16.205], [9.414, 1.026, 19.702], [4.296, 7.946, 21.827], [4.327, 2.69, 23.777], [8.198, 6.265, 19.819], [10.252, 3.587, 13.977], [4.443, 5.07, 13.103], [7.607, 7.171, 12.971], [9.454, 10.107, 16.089], [2.763, 4.725, 18.045], [3.371, 3.27, 12.807], [6.359, 0.139, 13.281], [8.322, 7.984, 14.578], [2.646, 7.881, 18.344], [0.238, 2.015, 15.921], [2.901, 6.306, 13.248], [1.729, 2.436, 14.334], [4.538, 0.475, 16.34], [10.444, 6.186, 15.619], [5.963, 0.871, 15.007], [6.249, 2.855, 9.285], [8.136, 2.67, 19.904], [10.242, 4.178, 16.133], [7.854, 4.453, 17.971], [5.73, 6.41, 12.296], [6.788, 2.748, 18.425], [4.452, 8.092, 11.378]]}, "structure_after_r2SCAN": {"cell_angstrom": [10.5, 10.5, 29.0], "elements": "O Si O Si O O O Si Si Si Si O O O O O O O Si O O O O O O O O Si Si O O O Si Si Si Si O O O O O Si O Si Si O O Si O O O Si Si Si O O Si O O O O O O O O O O Si Si O O Si O O O O Hf O Hf O Hf O O O O O O O Hf O O O O Hf O Hf Hf Hf Hf Hf O O O O O O O O Hf Hf O O O O O O O O Hf Hf O O Hf O Hf O O Hf O Hf O Hf O O Hf O Hf O Hf Hf O Hf O O O O Sn Sn O O O Sn O O O O Tm Sn O O O O Tm O O Sn Sn", "tags": "11100011011101111000110011011101001011001111000111100000000100000100000112211211111112122112122122112222121111211122211212222222211211212212112211111111111111111111111", "positions_angstrom": [[8.54, 5.217, 13.296], [5.231, 7.446, 16.182], [0.194, 4.516, 11.628], [8.991, 2.382, 6.265], [5.299, 9.043, 7.164], [9.316, 6.219, 5.179], [2.078, 0.717, 13.012], [8.92, 1.461, 11.528], [4.609, 7.704, 7.747], [4.31, 2.345, 11.617], [9.547, 4.106, 12.702], [2.0, -0.011, 10.393], [9.418, 9.768, 7.527], [10.494, 1.164, 11.512], [7.124, 5.288, 9.71], [1.045, 6.826, 10.848], [4.486, 4.978, 9.434], [3.86, 3.095, 8.053], [1.38, 1.75, 6.624], [6.755, 5.609, 5.172], [5.162, 1.03, 11.925], [4.715, 7.726, 9.371], [10.026, 8.776, 5.178], [5.055, 3.831, 5.913], [2.46, 4.426, 15.052], [8.32, 1.296, 10.039], [8.08, 2.36, 7.619], [5.889, 4.253, 9.866], [0.618, 5.342, 10.328], [9.039, 7.459, 11.568], [10.437, 7.407, 7.377], [8.615, 2.982, 11.979], [5.292, 5.45, 5.845], [2.692, 6.386, 6.196], [2.723, 0.978, 9.353], [8.342, 5.941, 8.805], [5.421, 3.682, 11.388], [9.785, 5.505, 9.412], [0.071, 2.704, 6.538], [8.96, 0.892, 5.561], [1.886, 4.573, 9.63], [1.208, 0.12, 11.824], [1.482, 8.247, 15.253], [10.474, 8.034, 11.152], [9.948, 10.167, 6.029], [8.339, 5.241, 7.364], [8.464, 3.611, 5.346], [7.338, 1.675, 8.846], [8.242, 0.422, 12.548], [0.65, 9.113, 12.147], [3.661, 2.06, 15.688], [4.161, 2.634, 6.531], [5.199, 0.071, 7.679], [8.218, 5.172, 5.745], [0.951, 0.298, 6.026], [2.693, 2.35, 5.859], [10.4, 7.28, 5.746], [2.547, 5.174, 7.289], [3.906, 0.121, 8.658], [10.308, 8.8, 9.73], [8.208, 7.57, 8.646], [5.4, 6.366, 7.212], [3.919, 6.022, 5.162], [6.625, 0.3, 8.387], [1.715, 1.569, 8.188], [3.369, 2.144, 10.327], [4.995, 1.237, 6.553], [9.597, 8.398, 8.377], [3.162, 4.442, 8.617], [3.12, 7.67, 7.09], [1.366, 6.71, 5.345], [10.115, 0.854, 16.624], [0.417, 4.598, 17.872], [2.26, 9.501, 23.597], [2.262, 6.003, 23.602], [5.683, 4.077, 17.713], [4.399, 4.243, 19.467], [2.259, 2.501, 23.598], [9.726, 4.278, 19.471], [8.602, 7.409, 17.46], [4.557, 0.672, 19.445], [5.881, 2.512, 19.891], [3.256, 5.966, 19.911], [5.838, 5.97, 19.764], [6.322, 8.684, 12.515], [4.666, 4.254, 21.588], [3.228, 9.55, 19.899], [9.915, 4.259, 21.587], [3.411, 7.752, 23.173], [5.725, 9.477, 19.922], [0.594, 9.501, 19.965], [9.919, 7.751, 21.588], [3.91, 6.495, 15.82], [3.408, 0.752, 23.17], [7.186, 0.754, 21.785], [2.198, 6.538, 14.723], [0.825, 9.501, 22.068], [6.076, 6.003, 22.072], [4.46, 7.758, 19.537], [9.544, 7.821, 19.381], [9.912, 0.758, 21.585], [1.94, 4.254, 21.783], [9.952, 9.505, 23.536], [9.95, 2.506, 23.538], [0.531, 6.025, 19.972], [9.953, 6.003, 23.544], [5.851, 1.101, 17.716], [3.502, 2.418, 19.536], [9.975, 7.992, 15.883], [7.122, 6.07, 17.914], [7.19, 4.254, 21.782], [0.522, 7.843, 17.922], [0.439, 2.536, 19.935], [8.642, 9.588, 19.434], [4.662, 0.753, 21.588], [7.513, 6.003, 23.601], [4.703, 9.504, 23.546], [5.009, 8.937, 15.564], [4.122, 3.989, 16.118], [8.657, 0.754, 23.17], [3.526, 0.02, 17.632], [4.703, 6.001, 23.541], [8.662, 7.752, 23.172], [1.945, 7.752, 21.782], [3.408, 4.251, 23.172], [7.509, 2.505, 23.599], [7.193, 7.752, 21.784], [6.072, 2.504, 22.072], [7.511, 9.502, 23.598], [1.851, 6.033, 18.452], [5.436, 4.246, 14.65], [6.073, 9.502, 22.073], [5.545, 7.548, 17.808], [0.569, 0.446, 17.911], [0.823, 2.504, 22.069], [8.819, 1.411, 17.484], [8.66, 4.254, 23.171], [1.937, 0.752, 21.781], [1.925, 9.422, 18.382], [0.825, 6.004, 22.072], [6.521, 6.515, 15.879], [9.729, 0.784, 19.502], [4.668, 7.759, 21.591], [4.699, 2.503, 23.54], [8.496, 5.983, 19.523], [10.418, 3.504, 13.912], [4.678, 4.877, 13.018], [7.742, 7.028, 13.0], [9.834, 10.008, 15.838], [3.157, 4.593, 17.821], [3.499, 3.157, 12.775], [6.438, 0.063, 13.101], [8.627, 7.93, 14.452], [2.981, 7.714, 18.096], [0.352, 2.081, 15.89], [3.292, 6.328, 12.93], [1.855, 2.409, 14.268], [4.787, 0.386, 16.133], [10.79, 6.057, 15.441], [6.157, 0.884, 14.805], [6.242, 2.816, 9.234], [8.469, 2.562, 19.696], [9.996, 4.167, 16.0], [8.271, 4.227, 17.502], [5.952, 6.252, 12.187], [7.144, 2.586, 18.167], [4.632, 7.804, 11.424]]}, "notes_on_the_results": {"known_limit": "Where our DFT code holds a lanthanide's 4f shell in the core, it uses pslibrary's PAW files with an added f projector. That projector was set by agreement with VASP, so a repeat in VASP isn't wholly independent. "}, "run_times": ["melt and quench of 2 cells with the learned potential PET-MAD, 64 runs (167 atoms): 2,134 to 5,450 s each on 4 vCPUs (AMD EPYC, Intel Xeon).", "r²SCAN relaxation in our DFT code, 127 runs (167 atoms): 148 to 1,973 s each on 16 vCPUs (AMD EPYC, Intel Xeon).", "HSE06 single point in our DFT code, 4 runs (167 atoms): 492 to 807 s each on 16 vCPUs (AMD EPYC)."]}